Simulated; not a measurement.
{"formula": "DyRh5Si3", "space_group": "P6_3/m", "property": "electric field gradients and quadrupole couplings", "method": {"name": "r²SCAN", "program": "our DFT code", "known_error": "In our tests on 74 crystals, 83 quadrupole couplings of various elements lay typically 10% from the measured ones, and within 25% four times in five, though small ones can be far off."}, "notes": ["The gradients are for atoms at rest. Vzz is the tensor's principal value of largest size. A site's number counts its element's sites in the structure's order.", "In our tests on five metals of lanthanides with 4f in the core, each relaxed in both codes, our DFT code's and VASP's gradients at atoms other than the lanthanide and Pt differed by up to a quarter, and small ones and their asymmetries by more.", "The remaining notes are on the crystal's structure and ground state.", "Dy is calculated as trivalent, with its 4f electrons held in the core, so their moment and levels are left out. Its PAW file is pslibrary's, regenerated with an added f projector that was set by agreement with VASP."], "caution": "Some of these results are doubtful; see the notes after them.", "values": {"sites": {"Dy": {"Vzz_1e21_V_per_m2": null}, "Rh1": {"Vzz_1e21_V_per_m2": 6.35, "asymmetry": 0.14, "Vzz_axis": "at right angles to c"}, "Rh2": {"Vzz_1e21_V_per_m2": -5.89, "asymmetry": 0.01, "Vzz_axis": "at right angles to c (towards a neighbouring Si)"}, "Rh3": {"Vzz_1e21_V_per_m2": 5.43, "asymmetry": 0.24, "Vzz_axis": "at right angles to c"}, "Rh4": {"Vzz_1e21_V_per_m2": -4.29, "asymmetry": 0.68, "Vzz_axis": "at right angles to c (towards a neighbouring Si)"}, "Rh5": {"Vzz_1e21_V_per_m2": -4.92, "asymmetry": 0.53, "Vzz_axis": "at right angles to c (towards a neighbouring Si)"}, "Si1": {"Vzz_1e21_V_per_m2": 1.82, "asymmetry": 0.12}, "Si2": {"Vzz_1e21_V_per_m2": 1.47, "asymmetry": 0.72}, "Si3": {"Vzz_1e21_V_per_m2": 2.92, "asymmetry": 0.15}}}, "structure": {"cell": {"a": 15.487, "c": 3.857}, "sites": [["Dy", "6h", 0.1003, 0.3942, 0.25], ["Rh", "6h", 0.0286, 0.1417, 0.25], ["Rh", "6h", 0.0445, 0.7736, 0.25], ["Rh", "6h", 0.2233, 0.6523, 0.25], ["Rh", "6h", 0.4143, 0.1531, 0.25], ["Rh", "6h", 0.5367, 0.4616, 0.25], ["Si", "6h", 0.0618, 0.6295, 0.25], ["Si", "6h", 0.25, 0.1307, 0.25], ["Si", "6h", 0.5588, 0.3187, 0.25]], "relaxed_in": "r²SCAN", "starting_structure": "a calculated one from the Materials Project"}, "ground_state": {"method": "r²SCAN", "program": "our DFT code", "energy_above_hull_meV_per_atom": 16, "magnetic_order_without_4f_moments": "none"}, "notes_on_the_results": {"notes": ["In 10²¹ V/m², Vzz comes out as −5.71 (asymmetry 0.86) at Dy. That isn't given as a value, since the 4f electrons are frozen as a round shell, which leaves out their own gradient.", "By Löwdin's projections, Rh1's d orbitals hold 8.35 electrons, and dxy + dx²−y² − (dxz + dyz)/2 − dz² is −0.07, with z along the axis of Vzz; Rh2's d orbitals hold 8.39 electrons, and dxy + dx²−y² − (dxz + dyz)/2 − dz² is +0.02, with z along the axis of Vzz; Rh3's d orbitals hold 8.37 electrons, and dxy + dx²−y² − (dxz + dyz)/2 − dz² is +0.02, with z along the axis of Vzz. These counts move charge from anions to cations, so they compare only between sites with like neighbours, and to about 0.03 electron. A positive imbalance makes Vzz more positive, but uneven p orbitals, which aren't counted, often outweigh it.", "At Si1, Si2 and Si3, a coarser mesh of k-points may change the gradient by up to a quarter, or by 0.04 × 10²¹ V/m² where it is small.", "Where the asymmetry is near 1, Vzz's sign and axis say little."]}, "run_times": {"this_property": ["Our DFT code, r²SCAN single point with electric field gradients, 2 runs (54 atoms): 70 s (99 k-points) and 2.5 min (208 k-points) on 16 vCPUs (Intel Xeon).", "Our DFT code, r²SCAN single point (54 atoms, 208 k-points): 3.1 min on 16 vCPUs (Intel Xeon).", "Together these used 1.8 vCPU-hours."]}}